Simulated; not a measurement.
{"step": "Ta(Cp)* → Ta* + (Cp)*", "abbreviations": {"Cp": "cyclopentadienyl, C5H5"}, "face": "ε-TaN(10-11)", "about": "Part of a network of reactions for the thermal atomic layer deposition of TaN on itself. The slab was cut from the crystal at rev-vdW-DF2's lattice (a = 5.210, c = 2.913 Å), and is 9.2 Å thick, with its lowest 58% of atoms held and N outermost. In rev-vdW-DF2 it had the lowest surface energy of 12 endings with the film's own formula, of 4 low-index faces that aren't polar, each in its smallest cell. In rev-vdW-DF2's tests of this slab with Cl, CO and an adatom, a finer k-mesh than the energies' moved an energy of adsorption by up to 0.02 eV (0.7%), a wider cell (where the site was the same) by 0.006 eV (0.3%), and more held layers by 0.03 eV (1.1%), where the percentages are of those energies' mean size. Vibrations are taken on a rigid slab, so by the reduced mass the stretch of a bond to one of its N, other than H's, can be a quarter or more too low. The film is taken to be this form of the crystal, though it may grow in another, or be amorphous.", "method": "Plane-wave PAW DFT in our DFT code. rev-vdW-DF2 made the structures and vibrations, from starts that learned potentials proposed, and r²SCAN+rVV10, optB88-vdW and RPBE are single points on those structures. optB88-vdW is close kin to rev-vdW-DF2, so their agreement shows little, and RPBE has no dispersion, so it binds large fragments too weakly. A star marks what is adsorbed. Each fragment is alone in its cell on a clean face, where a film that grows is crowded and rough. Energies are electronic, with no zero-point energy unless they say so. The slab is Ta48N48, with its lowest 56 atoms held, in a cell of 1.12 nm² by 25 Å, with a dipole correction. Its k-mesh is 2×2 shifted for structures and 3×3 shifted for energies, which are extrapolated from a Gaussian smearing of 0.2 eV. Each energy had a search for lower electronic states. rev-vdW-DF2's also tested for a magnet, and the other methods have spin only where it found one. Wavenumbers are with the slab held still, so by the reduced mass the stretch of a bond to one of its atoms is too low, by up to about half where that atom is much the lighter. Reactants and products are each at their lowest found, and apart, from runs that aren't among those timed here. Atoms count as bonded within 1.22 times the sum of their covalent radii plus 0.1 Å, and hollows of different stacking aren't told apart.", "search": "The learned potential PET-MAD began 32 scans, and refined the lowest, which it also tried at 24 other places. Another learned potential climbed from 32 copies of the lowest tops. DFT tried 1 of the lowest paths, and a lower one may exist. Moves between sites and conformers are taken to be faster than the step. One calculator jumped between all these structures, which is the likely cause of any warning on its trajectory's energy.", "known_errors": ["Against 15 barriers of small molecules on Ru, Rh, Ir and NiAl, derived from measurements (three are those of functionals that match molecular beams, one of them RPBE), the mean absolute error was 0.41 eV (46% of the mean size) in rev-vdW-DF2, 0.50 (55%) in r²SCAN+rVV10, 0.35 (39%) in optB88-vdW and 0.16 (18%) in RPBE. On average rev-vdW-DF2 put the 7 from the gas 0.56 eV (77%) too low, the 5 splittings on the surface 0.29 eV (31%) too low and the 3 recombinations 0.28 eV (22%) too high. In rev-vdW-DF2, 29 differences between them of over 0.2 eV (0.87 on average) were 58% off, and 86% had the right sign. So rev-vdW-DF2 missed our pass mark (0.2 eV and 25%, with differences under 50% off and 85% right in sign). RPBE met it. Trends between faces are barely tested. No measured case had a halogen, a precursor or a large ligand, or was on Mo or a silicide.", "In all 26 whole reactions that were checked against tabulated enthalpies (of metal halides, carbonyls and RuO₄), all four methods put the way from the gaseous precursor to the film too far uphill, by a mean 1.6 to 1.9 eV a molecule (47% to 57% of the mean size). Their spread doesn't show this error, and how it's shared among the steps is unknown.", "A random 162 steps were searched again on PET-MAD alone, about three times as hard and from another seed. In rev-vdW-DF2 its top was over 0.1 eV lower (about 14% of a typical barrier) in 24, and that much higher in 11. Only 10 of the lower ones were converged saddles that lead to the products, and those were at most 0.5 eV lower.", "As a test of the program alone, VASP made r²SCAN+rVV10 single points on the same structures for 1099 steps of smaller fragments without spin. Its barriers differed from our DFT code's by a mean 0.004 eV (0.6% of their mean size), and by at most 0.03."], "outcome": "The top is a saddle that was converged on DFT's forces, with a negative curvature along its mode. DFT relaxations from its two sides gave the structures before and after it. Those could stop at 0.05 eV/Å, so either may be a shelf and no true minimum.", "top_above_the_reactants_eV": {"rev-vdW-DF2": 3.01, "r²SCAN+rVV10": 3.12, "optB88-vdW": 3.02, "RPBE": 3.67, "range": "0.66 eV, 21% of their mean size (0.11 eV without RPBE)"}, "reaction_energy_eV": {"rev-vdW-DF2": 1.32, "r²SCAN+rVV10": 1.36, "optB88-vdW": 1.34, "RPBE": 1.94, "range": "0.62 eV, 42% of their mean size (0.04 eV without RPBE)", "signs": "agree"}, "rates": {"about": "By transition-state theory, at kT/h over the highest in free energy of the top and the two sides, with no tunnelling, diffusion or count of equivalent paths. Where two fragments meet, a constant is per site, and is to be multiplied by both coverages. The adsorbate's atoms vibrate harmonically on a rigid slab, with imaginary modes and those under 50 cm⁻¹ raised to that, which understates the entropy of what is loosely bound.", "°C": [200, 300, 400], "forward": {"rev-vdW-DF2_zero_point_change_to_the_top_eV": -0.09, "rev-vdW-DF2_prefactor_over_the_top_at_300_°C_per_s": "7.3e+11", "log10_rate_constant_per_s": {"rev-vdW-DF2": [-19.3, -13.8, -10.0], "r²SCAN+rVV10": [-20.4, -14.8, -10.8], "optB88-vdW": [-19.4, -13.9, -10.1], "RPBE": [-26.4, -19.7, -15.0], "range": [7.1, 5.9, 5.0], "range_without_RPBE": [1.1, 1.0, 0.8]}}, "backward": {"rev-vdW-DF2_zero_point_change_to_the_top_eV": -0.04, "rev-vdW-DF2_prefactor_over_the_top_at_300_°C_per_s": "3.9e+12", "log10_rate_constant_per_s": {"rev-vdW-DF2": [-5.0, -1.9, 0.2], "r²SCAN+rVV10": [-5.8, -2.6, -0.3], "optB88-vdW": [-5.0, -1.9, 0.3], "RPBE": [-5.5, -2.3, -0.1], "range": [0.8, 0.7, 0.6], "range_without_RPBE": [0.8, 0.7, 0.6]}}}, "in_rev-vdW-DF2": {"apart": {"Ta(Cp)*": "Ta to 2 N and 4 Ta; C to 1 Ta", "Ta*": "Ta to 2 N and 4 Ta", "(Cp)*": "C to 1 Ta (×2); C to 2 Ta; C to 3 Ta"}, "along_the_path": {"before": {"eV_against_the_top_on_the_structures_mesh": -2.72, "parting_Ta1–C2_Å": 2.1, "bonded": "Ta to 2 N and 4 Ta; C to 1 Ta (×2); C to 2 Ta; C to 3 Ta"}, "top": {"eV_against_the_top_on_the_structures_mesh": 0.0, "parting_Ta1–C2_Å": 3.11, "bonded": "Ta to 3 N and 3 Ta; C to 1 Ta (×2); C to 2 Ta; C to 3 Ta; H to 1 Ta"}, "after": {"eV_against_the_top_on_the_structures_mesh": -0.17, "parting_Ta1–C2_Å": 3.51, "bonded": "Ta to 2 N and 3 Ta; C to 1 Ta (×2); C to 2 Ta; C to 3 Ta; H to 1 Ta"}}, "at_the_top": {"bonds_to_the_slab_Å": {"Ta1–N(s)": [2.1, 2.62, 2.67], "Ta1–Ta(s)": [2.58, 2.67, 2.97], "C4–Ta(s)": [2.3], "C6–Ta(s)": [2.43, 2.46], "C8–Ta(s)": [2.61, 2.62, 2.69], "H9–Ta(s)": [2.27], "C10–Ta(s)": [2.35]}, "own_bonds_Å": {"C2–C4": 1.42, "C4–C6": 1.5, "C6–C8": 1.52, "C2–C10": 1.41, "C8–C10": 1.47}, "bader_charge_e": -0.45, "bader_charges_e": {"Ta1": 0.66, "C2": -0.08, "C4": -0.26, "C6": -0.38, "C8": -0.34, "C10": -0.22}, "work_function_eV": {"clean": 4.28, "with_it": 3.6}, "d_band_centre_of_the_bonded_atoms_when_clean_eV": 0.92, "largest_move_of_a_slab_atom_Å": 0.2, "wavenumbers_cm-1": "34 82 111 170 181 206 241 276 331 545 569 629 679 736 773 825 836 885 893 968 1020 1021 1038 1139 1182 1264 1348 1386 2675 2964 3036 3079 3087", "structure_Å": "Ta1 0.00 0.00 0.86; C2 1.85 -2.24 1.96; H3 1.09 -1.69 2.55; C4 3.17 -1.76 1.72; H5 3.65 -1.00 2.33; C6 3.91 -2.86 1.03; H7 4.94 -3.04 1.37; C8 2.95 -4.04 0.95; H9 3.32 -5.00 1.41; C10 1.68 -3.56 1.50; H11 0.87 -4.22 1.82; Ta(s) -0.89 -1.00 -1.34; Ta(s) 1.07 1.63 -0.96; N(s) 1.17 -0.44 -0.82; Ta(s) -2.10 1.55 -0.55; N(s) -0.43 2.46 0.09; N(s) -0.55 -2.50 0.12; Ta(s) 3.26 -1.02 -0.46; Ta(s) 4.52 -3.61 -1.19; Ta(s) 1.02 -3.63 -0.76; Ta(s) 3.29 -6.16 -0.54"}}, "doubts": ["Some of these results are doubtful; see the notes after them."], "notes_on_the_results": {"doubts": ["On a rigid slab the saddle has no imaginary mode, so its lowest one is left out of the rates."]}, "run_times": ["a search for a fragment's poses with the learned potential PET-MAD (107 atoms): 915 s on 16 vCPUs (Intel Xeon).", "a search for a step's saddles with the learned potential PET-MAD (107 atoms): 714 s on 16 vCPUs (AMD EPYC).", "rev-vdW-DF2 search for a saddle and its ends in our DFT code, with the learned potential PET-MAD choosing the steps (107 atoms): 1,658 s on 16 vCPUs (Intel Xeon).", "rev-vdW-DF2 relaxation of a slab in our DFT code (96 atoms): 72 s on 16 vCPUs (AMD EPYC).", "rev-vdW-DF2 single point on a slab in our DFT code, with a search for lower electronic states, 3 runs (96 to 107 atoms): 51 to 1,028 s each on 16 vCPUs (AMD EPYC, Intel Xeon).", "r²SCAN+rVV10 single point on a slab in our DFT code, with a search for lower electronic states, 2 runs (96 to 107 atoms): 490 to 514 s each on 16 vCPUs (Intel Xeon).", "optB88-vdW single point on a slab in our DFT code, with a search for lower electronic states, 2 runs (96 to 107 atoms): 78 to 106 s each on 16 vCPUs (AMD EPYC).", "RPBE single point on a slab in our DFT code, with a search for lower electronic states, 2 runs (96 to 107 atoms): 122 to 153 s each on 16 vCPUs (AMD EPYC, Intel Xeon).", "searches for saddles and their ends with a learned potential, and not DFT (107 atoms): 34 s on one shared H100.", "rev-vdW-DF2 force constants of an adsorbate by finite differences in our DFT code, 2 runs (107 atoms): 897 to 1,325 s each on 16 vCPUs (AMD EPYC)."]}